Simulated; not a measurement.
{"formula": "BaSbSe2F", "space_group": "P-1", "property": "band gap", "method": {"name": "HSE06, without phonons or spin–orbit coupling, but for the values that name the coupling", "program": "dft", "known_error": "In our tests on 150 semiconductors to which it gave 1 to 4 eV, HSE06 missed the measured gap by 0.3 eV on average, and was up to about 1 eV too narrow in ionic ones."}, "notes": ["HSE06's band edges were sought on its k-mesh, at points where the ground state's bands lie at or near their edges, and where its own levels pointed to a narrower gap. So a place that symmetry doesn't fix is usually taken from those bands, and is only rough.", "The change that spin–orbit coupling makes to the gap is from HSE06 made self-consistent with it.", "In our tests on 16 gaps under 4 eV, HSE06 with the coupling was 0.2 eV narrower than measured on average, and it can be 1 eV narrower in an ionic crystal.", "Coordinates of k are in the reciprocal axes of the conventional cell."], "structure": {"cell": {"a": 6.23, "b": 6.332, "c": 13.815, "alpha": 85.1, "beta": 85.35, "gamma": 89.83}, "sites": [["Ba", "2i", 0.228, 0.476, 0.1078], ["Ba", "2i", 0.272, 0.0154, 0.8935], ["Sb", "2i", 0.2351, 0.9694, 0.3745], ["Sb", "2i", 0.2696, 0.621, 0.6253], ["Se", "2i", 0.1554, 0.3748, 0.3823], ["Se", "2i", 0.2114, 0.957, 0.1945], ["Se", "2i", 0.2876, 0.5282, 0.8044], ["Se", "2i", 0.3372, 0.03, 0.6284], ["F", "2i", -0.0001, 0.7511, 0.0016], ["F", "2i", 0.5003, 0.746, 0.0018]], "relaxed_in": "r²SCAN+rVV10", "starting_structure": "a measured one from the Crystallography Open Database"}, "values": {"band_gap_eV": 1.88, "gap_type": "indirect", "valence_top_at": "near k = (0.22, 0.17, −0.13)", "conduction_bottom_at": "zone-boundary point k = (0, 0.5, 0)", "least_direct_gap_eV": 2.11, "least_direct_gap_at": "near k = (0.08, 0.48, 0.01)", "band_gap_with_spin_orbit_eV": 1.79, "least_direct_gap_with_spin_orbit_eV": 2.03}, "ground_state": {"method": "r²SCAN+rVV10", "program": "dft", "energy_above_hull_meV_per_atom": 0, "band_gap_eV": 1.42, "band_gap_with_spin_orbit_eV": 1.34, "magnetic_order": "none"}, "run_times": {"this_property": ["HSE06 single point with band energies (20 atoms, 24 k-points, bands at 6 k-points): 45 s on 32 vCPUs (AMD EPYC).", "HSE06 single point with band energies (20 atoms, 9 k-points, bands at 3 k-points): 23 s on 16 vCPUs (AMD EPYC).", "HSE06+SOC single point with band energies (20 atoms, 9 k-points, bands at 3 k-points): 5.3 min on 32 vCPUs (Intel Xeon).", "Together these used 3.3 vCPU-hours."]}}